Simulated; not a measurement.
{"material": "amorphous Si₂₈Te₆₅Se₇", "family": "selector and phase-change alloys", "design": {"base": "Te", "second": "Se", "second_percent": 7, "third": "Si", "third_percent": 28, "fourth": null, "fourth_percent": 0}, "nominal_atomic_percent": {"Se": 7.0, "Si": 28.0, "Te": 65.0}, "method": "One cell of this glass, which learned potentials quenched from the melt and DFT then relaxed. One cell's values scatter about the glass's. The melts were cooled under a load, which was chosen to bring six trial glasses near their measured densities. So fast a quench leaves more disorder than a real glass has, and the composition may really crystallise or unmix. VASP then calculated the cells in r²SCAN+rVV10 at one k-point, without spin. A cell counts as relaxed if no force is over 0.15 eV/Å. A learned potential proposes how the ions follow a strain or a field, and directions in which it slides are pinned. That can leave one cell's modulus a fifth too high. The moduli are Voigt's averages, an upper bound. Neighbours are counted within 0.4 Å of the sum of their covalent radii but not across four-membered rings, and their means are over the atoms. The mean bond length averages each kind of bond's median. The formation energy is from the elements' crystals and molecules, whose runs had their own cutoff and k-meshes, with no correction. The electrons' responses are plain r²SCAN's. The spectrum is of independent electrons on a finer mesh, with the empty bands raised by HSE06's shift. Tauc's line is fitted where α is 100,000 to 400,000 per cm. The index is at 1550 nm, from that spectrum alone. The index leaves out the defects' absorption, below the Tauc gap or under 0.25 eV in r²SCAN. A nearly gapless cell's index can be a fifth from the others'.", "check_against_measurements": {"summary": "Against measurements on chalcogenide films and glasses, this method's mean error, and its root-mean-square error in a change, were: density 3% low and 4% (32 cases, and 1 with no value); Young's modulus 14% low and 20% (32 cases); index 7% high and 11% (18 cases); dielectric constant κ 4% high and 24% (8 cases, and 2 with no value); Tauc gap 22% low and 29% (27 cases). Over amorphous materials of all sorts, they were 1% high and 2% for 50 bond lengths, and 1% high and 13% for 53 coordination numbers. Between like materials the Tauc gap did no better than predicting no change. There were too few cases to judge dielectric constant κ. No formation energy or thermal conductivity was compared.", "properties": {"density": {"bar": "met", "least_change_taken_as_resolved": "10%"}, "Young's modulus": {"bar": "missed, with an error in a change of 20%, against a bar of 13% and 44% for predicting no change", "least_change_taken_as_resolved": "22%"}, "refractive index": {"bar": "missed, with an error in a change of 11%, against a bar of 3.5% and 22% for predicting no change", "least_change_taken_as_resolved": "13%"}, "mean bond length": {"bar": "missed, with an error in a change of 2.7% among films, against a bar of 2% and 22% for predicting no change", "least_change_taken_as_resolved": "4%"}, "mean coordination number": {"bar": "missed, with an error in a change of 13% (15% among films), against a bar of 10% and 69% for predicting no change", "least_change_taken_as_resolved": "17%"}}, "failed": {"Tauc gap, between like materials": "an error in a change of 29%, against a bar of 9% and 24% for predicting no change"}}, "atoms_in_the_cell": {"Se": 7, "Si": 28, "Te": 65}, "density_g_per_cm3": 4.585, "youngs_modulus_gpa": 15.549, "mean_coordination": 2.56, "mean_bond_length_angstrom": 2.548, "formation_energy_ev_per_atom": -0.016, "static_dielectric_constant": 12.413, "refractive_index": 3.038, "tauc_gap_ev": 1.245, "bulk_modulus_gpa": 12.933, "shear_modulus_gpa": 5.982, "electronic_dielectric_constant": 8.687, "hse06_gap_between_levels_at_gamma_ev": 1.287, "failures": [], "structure_from_the_learned_potential": {"cubic_cell_side_angstrom": 15.149, "positions_angstrom": {"Se": [[12.576, 2.447, 1.704], [13.819, 5.373, 9.408], [13.681, 2.618, 7.01], [2.238, 14.078, 9.848], [12.148, 9.791, 6.229], [0.155, 12.54, 12.71], [6.73, 2.866, 12.416]], "Si": [[11.537, 0.939, 3.074], [3.085, 3.842, 12.342], [7.245, 9.061, 13.669], [14.696, 4.563, 11.377], [11.102, 4.289, 4.315], [1.627, 10.809, 13.049], [2.97, 4.012, 0.754], [14.65, 10.521, 0.662], [11.365, 10.177, 8.36], [5.624, 6.854, 6.95], [8.844, 11.639, 5.948], [5.247, 4.556, 12.925], [4.632, 1.349, 2.735], [13.407, 9.908, 2.562], [2.91, 11.911, 9.469], [10.371, 7.538, 2.393], [6.678, 13.869, 3.589], [12.702, 0.549, 6.918], [11.002, 2.95, 10.098], [1.225, 13.915, 7.763], [5.359, 1.41, 11.267], [13.958, 12.351, 14.561], [10.34, 10.166, 4.874], [2.24, 7.44, 6.689], [13.165, 3.202, 9.161], [8.901, 5.359, 7.287], [6.079, 13.484, 11.105], [9.682, 8.636, 0.412]], "Te": [[14.823, 6.242, 5.392], [8.078, 12.808, 12.507], [10.856, 8.045, 9.678], [6.609, 0.204, 9.47], [11.221, 11.202, 2.716], [3.234, 3.355, 3.176], [0.37, 8.805, 14.126], [2.26, 2.283, 14.165], [15.135, 8.257, 7.337], [1.629, 11.284, 1.897], [1.832, 7.97, 1.614], [1.79, 9.938, 10.688], [8.457, 10.206, 11.726], [10.879, 4.511, 12.104], [11.749, 9.291, 14.218], [8.547, 6.926, 14.03], [1.984, 4.96, 6.451], [14.166, 14.511, 0.688], [10.735, 0.484, 10.548], [2.928, 8.589, 4.468], [8.895, 8.235, 4.282], [5.863, 6.486, 11.472], [13.304, 5.009, 13.419], [7.86, 7.612, 7.895], [12.885, 14.594, 4.643], [3.599, 11.379, 14.422], [13.894, 14.085, 8.471], [5.474, 11.673, 3.764], [4.813, 8.546, 13.151], [0.9, 5.414, 1.044], [9.866, 2.097, 4.594], [14.747, 2.096, 10.795], [9.774, 5.081, 2.279], [13.511, 3.657, 3.761], [11.248, 5.685, 6.423], [6.275, 1.713, 0.856], [3.456, 2.641, 10.172], [5.833, 0.719, 4.85], [6.576, 14.074, 1.045], [8.707, 3.896, 9.382], [9.012, 13.749, 4.574], [7.775, 10.264, 0.685], [11.578, 12.028, 13.79], [5.378, 4.383, 7.533], [3.999, 8.19, 8.304], [2.144, 11.654, 7.074], [1.984, 0.675, 6.285], [13.337, 11.044, 9.683], [3.263, 14.474, 2.103], [15.084, 10.77, 4.229], [12.896, 7.435, 2.657], [10.215, 14.61, 1.489], [5.277, 7.039, 4.447], [9.539, 11.917, 8.355], [1.71, 5.855, 11.733], [5.257, 5.02, 0.274], [1.085, 14.962, 3.813], [13.348, 8.522, 10.868], [10.449, 1.166, 14.506], [5.323, 11.377, 9.978], [6.425, 11.03, 6.258], [13.0, 0.425, 13.553], [10.325, 0.704, 7.752], [7.344, 4.371, 5.527], [4.529, 14.657, 12.717]]}}, "structure_relaxed_by_dft": {"cubic_cell_side_angstrom": 15.166, "positions_angstrom": {"Se": [[12.542, 2.497, 1.672], [13.878, 5.383, 9.376], [13.781, 2.603, 6.975], [2.14, 13.971, 9.926], [12.208, 9.878, 6.17], [0.379, 12.671, 12.898], [6.718, 2.764, 12.388]], "Si": [[11.477, 0.976, 3.016], [3.076, 3.794, 12.36], [7.263, 9.022, 13.683], [14.735, 4.589, 11.364], [11.147, 4.355, 4.336], [1.701, 10.812, 13.107], [2.967, 4.018, 0.725], [14.628, 10.592, 0.664], [11.495, 10.202, 8.345], [5.643, 6.829, 7.058], [8.878, 11.691, 6.001], [5.26, 4.47, 12.917], [4.588, 1.387, 2.7], [13.378, 9.964, 2.55], [2.868, 11.832, 9.533], [10.372, 7.6, 2.435], [6.643, 13.925, 3.672], [12.757, 0.563, 6.816], [11.073, 2.974, 10.061], [1.223, 13.851, 7.798], [5.293, 1.315, 11.302], [13.974, 12.429, 14.567], [10.359, 10.252, 4.88], [2.24, 7.461, 6.646], [13.226, 3.204, 9.113], [8.97, 5.392, 7.339], [5.991, 13.394, 11.179], [9.724, 8.717, 0.459]], "Te": [[14.811, 6.305, 5.244], [8.0, 12.761, 12.568], [11.016, 8.082, 9.662], [6.493, 0.057, 9.494], [11.181, 11.243, 2.672], [3.181, 3.406, 3.15], [0.369, 8.845, 14.202], [2.221, 2.261, 14.198], [15.132, 8.32, 7.211], [1.586, 11.335, 1.924], [1.87, 8.003, 1.525], [1.695, 9.878, 10.741], [8.465, 10.192, 11.739], [10.888, 4.65, 11.964], [11.733, 9.355, 14.186], [8.616, 6.929, 14.134], [1.848, 4.986, 6.452], [14.066, 14.624, 0.652], [10.729, 0.502, 10.481], [3.059, 8.566, 4.454], [8.932, 8.283, 4.361], [5.997, 6.367, 11.496], [13.287, 4.979, 13.395], [7.882, 7.608, 8.005], [12.897, 14.653, 4.52], [3.771, 11.271, 14.357], [13.876, 14.024, 8.325], [5.389, 11.758, 3.926], [4.853, 8.452, 13.098], [0.918, 5.474, 0.94], [9.887, 2.166, 4.619], [14.772, 2.115, 10.794], [9.759, 5.141, 2.339], [13.536, 3.722, 3.712], [11.323, 5.727, 6.469], [6.229, 1.68, 0.802], [3.398, 2.554, 10.2], [5.879, 0.867, 4.806], [6.487, 14.063, 1.126], [8.759, 3.835, 9.351], [8.987, 13.805, 4.629], [7.755, 10.27, 0.681], [11.668, 12.112, 13.636], [5.458, 4.344, 7.581], [3.947, 8.118, 8.38], [2.162, 11.585, 7.112], [2.179, 0.575, 6.457], [13.55, 10.997, 9.598], [3.194, 14.503, 2.21], [15.082, 10.856, 4.198], [12.908, 7.481, 2.618], [10.047, 14.71, 1.471], [5.34, 6.932, 4.531], [9.635, 11.921, 8.393], [1.739, 5.85, 11.789], [5.263, 4.983, 0.243], [1.101, 15.152, 3.974], [13.491, 8.548, 10.95], [10.317, 1.265, 14.534], [5.246, 11.245, 10.14], [6.475, 11.071, 6.359], [12.772, 0.296, 13.51], [10.384, 0.708, 7.706], [7.392, 4.413, 5.564], [4.462, 14.596, 12.797]]}}, "run_times": ["melt and quench on a learned NEP in LAMMPS, and an anneal on PET-MAD-S 1.6, 6 runs (100 atoms): 985 to 1,109 s each on 4 vCPUs (AMD EPYC).", "r²SCAN+rVV10 relaxation in VASP, 6 runs (100 atoms): 670 to 1,442 s each on 16 vCPUs (AMD EPYC, Intel Xeon).", "r²SCAN response to a field in VASP, 4 runs (100 atoms): 1,415 to 3,661 s each on 16 vCPUs (AMD EPYC, Intel Xeon).", "r²SCAN+rVV10 force constants in VASP, 4 runs (100 atoms): 717 to 984 s each on 16 vCPUs (AMD EPYC, Intel Xeon).", "r²SCAN+rVV10 elastic constants in VASP, 6 runs (100 atoms): 938 to 1,477 s each on 16 vCPUs (AMD EPYC, Intel Xeon).", "HSE06 levels in VASP, 4 runs (100 atoms): 191 to 285 s each on 16 vCPUs (AMD EPYC, Intel Xeon).", "r²SCAN optical spectrum in VASP, 4 runs (100 atoms): 469 to 1,209 s each on 16 vCPUs (AMD EPYC, Intel Xeon)."]}